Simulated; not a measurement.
{"property": "cleavage", "host": "WC", "host_structure": "WC-type", "plane": "(0 0 0 1)", "series": ["The cleavage of WC-type WC", "The cleavage of WC-type crystals on (0 0 0 1)"], "definition": "The work of separation is the energy to part the crystal at a cut, per unit area, and so is the sum of the two new faces' energies. The rigid one moves the two sides apart with no atom relaxed, and the traction is its slope with the opening. The cut is the one with the lowest relaxed work that was found in the plane's own cell, and the lowest work also counts any wider cell that was searched. Griffith's toughness is the stress intensity at which a sharp mode-I crack on this plane releases the lowest work, by anisotropic elasticity in plane strain. It is given as a range over the directions of the crack's front. It leaves out lattice trapping and plastic flow, so a ductile metal's real toughness is far higher. The z axis is the plane's normal, so a slab's upper face is (0 0 0 1).", "method": "r²SCAN in VASP 6.6.1 (a patched build), on 12 atoms that are 17.0 Å thick, in a cell of 2.91 × 2.91 Å at 60°, with about 12.5 Å of vacuum once they're apart. The learned potential PET-MAD ranked 1 cut of the plane's own cell, and searched the lowest for other forms, in 58 relaxations from shakes and bursts of heat. It searched 1 doubled cell and the 2×2 one likewise, for reconstructions and stepped cuts, in 936 more. r²SCAN then relaxed the starts that are listed, and every value and structure here is DFT's. No atom was added or removed, and a reconstruction of a longer period would be missed. Proposed forms in which a layer peels off were left out, since in a metastable crystal they begin another phase. So were clean faces on which the search's heat or hard shakes had put an atom on another element's site, or sunk one metal below another, which takes diffusion. The slab's middle, with 4 of its atoms, was held as in the crystal. The rest was relaxed on 100 k-points, and the energy is on 256 k-points, with Methfessel–Paxton smearing of 0.2 eV and, where its faces differ, a dipole correction. A relaxation had that only if the slab has a gap and its two vacuum levels differ by over 1 eV. The closed cell has the same points in the plane, and its cut was opened by lengthening its third vector, with fewer points along that as it opens, which can move the curve's tail by up to 3% of the work. All values are from plane waves to 600 eV and the PAW datasets W_sv_GW and C_GW_new. Stresses were corrected for the basis's Pulay stress. Moments, parallel on each face, were tried on any d elements among the atoms that lose bonds, and then also on any C or N that loses about three or more. A magnetic state is given if it's over 4 meV lower, so where moments are just setting in, a traction can be too high by a few per cent of the peak. PBEsol, RPBE and r²SCAN+rVV10 repeated the key energies, and the traction at r²SCAN's peak, as single points on its structures, strained to their own lattices, but for r²SCAN+rVV10, which is on r²SCAN's. The other functionals had the starting moments of r²SCAN's magnetic states, and tried no others. Bader's charges are from critic2. Neighbours are listed out to 2.68 Å, or to 1.22 times the nearest one's distance if that is more, and gaps are those on the k-mesh. There is no spin–orbit coupling, zero-point motion or temperature.", "known_errors": "The main method missed its check against published measurements, most of them taken from abstracts or at second hand: Griffith's toughness was off by 64% (1.3 MPa√m) at the median of 12 measured planes of metallic crystals, and too low in 9, as plastic flow adds to the real one, and the order was right in 60% of the pairs whose measurements differ by over 30%. The plane of lowest toughness was one that is seen to cleave most readily in 36 of 47 crystals. In a sample of planes, a finer k-mesh or a thicker slab moved the work by under 1%, but by 3% where a face reconstructs deeply. Single points in a second code, our DFT code, on the same structures gave most works within 2%, and all within about 4%. With dispersion a slab still attracts its images: twice the vacuum raised such functionals' works by up to 0.013 J/m², which is 3% of a layered crystal's. A harder search of the wider cells was then added wherever a wider form competes, except in metallic elements, but such a plane may have a still lower one. The traction is that of the cut of the lowest rigid work, and on the learned potential another cut's peak is over 10% lower in 4% of planes.", "rigid_work_of_separation_J_per_m2": {"r2SCAN": 12.4, "PBEsol": 12.53, "RPBE": 10.95, "r2SCAN+rVV10": 13.17}, "relaxed_work_of_separation_J_per_m2": {"r2SCAN": 9.97, "PBEsol": 10.35, "RPBE": 8.79, "r2SCAN+rVV10": 10.76}, "relaxed_work_of_separation_in_a_wider_cell_J_per_m2": {"r2SCAN": 7.64, "PBEsol": 7.97, "RPBE": 6.55, "r2SCAN+rVV10": 8.45}, "agreement_on_the_lowest_work": "The methods span 1.9 J/m², or 25% of their mean size.", "peak_traction_GPa": {"r2SCAN": 98.8, "PBEsol": 98.7, "RPBE": 89.5, "r2SCAN+rVV10": 100.5}, "agreement_on_the_traction": "The methods span 11 GPa, or 11% of their mean size.", "opening_at_the_peak_r2SCAN_ang": 0.55, "Griffith_toughness_r2SCAN_MPa_sqrt_m": [2.57, 2.57], "stiffness_along_the_normal_r2SCAN_GPa": 999, "cut": {"bonds_broken_in_the_cell": "3 W–C of 2.20 Å", "outermost_atoms": "1 C on the upper face and 1 W on the lower", "gap_between_its_atomic_planes_ang": 1.42, "bonds_broken_per_nm2": 40.9, "rigid_work_per_broken_bond_r2SCAN_eV": 1.89}, "perfect_crystal_r2SCAN": {"space_group": "P-6m2 (187)", "conventional_cell_to_which_the_indices_refer": {"a_ang": 2.912, "c_ang": 2.836, "gamma": 120.0}, "atoms": [{"element": "W", "neighbours_ang": "6 C at 2.199", "bader_charge_e": 1.45}, {"element": "C", "neighbours_ang": "6 W at 2.199", "bader_charge_e": -1.45}]}, "rigid_opening_r2SCAN": {"columns": ["opening_ang", "energy_J_per_m2", "traction_GPa"], "rows": ["0 | 0.0 | -0.09", "0.15 | 0.428 | 52.8", "0.3 | 1.468 | 83.0", "0.45 | 2.829 | 96.6", "0.55 | 3.809 | 98.8", "0.6 | 4.302 | 98.2", "0.8 | 6.179 | 88.7", "1.05 | 8.159 | 69.1", "1.4 | 10.068 | 40.7", "1.9 | 11.436 | 17.2", "2.6 | 12.111 | 4.82", "3.6 | 12.334 | 0.88", "apart | 12.404 | –"]}, "starts_on_the_coarser_mesh_r2SCAN": [{"start": "the rigid cut", "work_J_per_m2": 9.97, "ended": "as the one given"}, {"start": "a shake of the best", "work_J_per_m2": 9.97}, {"start": "the potential's lowest", "cells": 4, "cut": "another, which is stepped", "work_J_per_m2": 7.64, "ended": "as the one given"}, {"start": "the potential's lowest", "cells": 4, "cut": "another, which is stepped", "work_J_per_m2": 8.37}], "relaxed_slab_r2SCAN": {"work_function_eV": {"upper_face": 6.35, "lower_face": 5.11}, "outermost_atoms_of_the_upper_face": [{"element": "C", "depth_ang": 0.0, "moved_outwards_ang": -0.27, "moved_sideways_ang": 0.0, "neighbours_ang": "3 W at 1.999, 1 C at 2.595", "bader_charge_e": -0.91}, {"element": "W", "depth_ang": 1.08, "moved_outwards_ang": 0.06, "moved_sideways_ang": 0.0, "neighbours_ang": "3 C at 1.999, 3 C at 2.262", "bader_charge_e": 1.6}], "outermost_atoms_of_the_lower_face": [{"element": "W", "depth_ang": 0.0, "moved_outwards_ang": -0.04, "moved_sideways_ang": 0.0, "neighbours_ang": "3 C at 2.159", "bader_charge_e": 0.7}, {"element": "C", "depth_ang": 1.35, "moved_outwards_ang": 0.03, "moved_sideways_ang": 0.0, "neighbours_ang": "3 W at 2.159, 3 W at 2.215", "bader_charge_e": -1.4}], "structure": {"cell_ang": [[2.912, 0.0, 0.0], [1.456, 2.522, 0.0], [0.0, 0.0, 28.1]], "atoms_ang": ["W 0.000 0.000 6.288", "C -1.456 -0.841 7.642", "W 0.000 0.000 9.084", "C -1.456 -0.841 10.493", "W 0.000 0.000 11.921", "C -1.456 -0.841 13.339", "W 0.000 0.000 14.757", "C -1.456 -0.841 16.175", "W 0.000 0.000 17.600", "C -1.456 -0.841 18.976", "W 0.000 0.000 20.489", "C -1.456 -0.841 21.571"]}}, "slab_in_the_wider_cell_r2SCAN": {"cell": "5.82 × 5.82 Å at 60°", "sort": "a stepped cut, which shares the atoms otherwise between the sides", "work_function_eV": 5.48, "outermost_atoms_of_the_upper_face": [{"element": "C", "depth_ang": 0.0, "neighbours_ang": "1 C at 1.377, 1 W at 2.121, 2 W at 2.196", "bader_charge_e": -0.79}, {"element": "C", "depth_ang": 0.02, "neighbours_ang": "1 C at 1.377, 1 W at 2.157, 2 W at 2.186", "bader_charge_e": -0.87}, {"element": "W", "depth_ang": 1.28, "neighbours_ang": "1 C at 2.121, 2 C at 2.166, 1 C at 2.343", "bader_charge_e": 1.11}, {"element": "W", "depth_ang": 1.33, "neighbours_ang": "1 C at 2.125, 1 C at 2.157, 2 C at 2.229", "bader_charge_e": 1.08}, {"element": "W", "depth_ang": 1.41, "neighbours_ang": "2 C at 2.142, 2 C at 2.191, 1 C at 2.216", "bader_charge_e": 1.14}], "outermost_atoms_of_the_lower_face": [{"element": "C", "depth_ang": 0.0, "neighbours_ang": "1 C at 1.377, 1 W at 2.121, 2 W at 2.196", "bader_charge_e": -0.79}, {"element": "C", "depth_ang": 0.02, "neighbours_ang": "1 C at 1.377, 1 W at 2.157, 2 W at 2.186", "bader_charge_e": -0.87}, {"element": "W", "depth_ang": 1.28, "neighbours_ang": "1 C at 2.121, 2 C at 2.166, 1 C at 2.343", "bader_charge_e": 1.11}, {"element": "W", "depth_ang": 1.33, "neighbours_ang": "1 C at 2.125, 1 C at 2.157, 2 C at 2.229", "bader_charge_e": 1.08}, {"element": "W", "depth_ang": 1.41, "neighbours_ang": "2 C at 2.142, 2 C at 2.191, 1 C at 2.217", "bader_charge_e": 1.14}], "structure": {"cell_ang": [[5.824, 0.0, 0.0], [2.912, 5.043, 0.0], [0.0, 0.0, 29.5]], "atoms_ang": ["W 0.000 0.122 7.648", "W 1.535 2.531 7.736", "W 2.912 -0.139 7.603", "W 4.290 2.530 7.736", "C -2.911 -1.829 6.322", "C 0.001 1.838 6.341", "C 1.452 -0.826 9.049", "C 2.912 1.647 9.121", "W 0.000 0.007 10.496", "W 1.465 2.525 10.513", "W 2.912 -0.007 10.491", "W 4.359 2.525 10.513", "C -1.452 -0.825 9.049", "C 0.000 1.682 9.091", "C 1.454 -0.834 11.915", "C 2.912 1.676 11.917", "W 0.000 0.000 13.339", "W 1.456 2.522 13.339", "W 2.912 0.000 13.339", "W 4.368 2.522 13.339", "C -1.453 -0.834 11.915", "C 0.000 1.681 11.913", "C 1.456 -0.841 14.757", "C 2.912 1.681 14.757", "W 0.000 0.000 16.175", "W 1.456 2.522 16.175", "W 2.912 0.000 16.175", "W 4.368 2.522 16.175", "C -1.456 -0.841 14.757", "C 0.000 1.681 14.757", "C 1.456 -0.840 17.600", "C 2.908 1.676 17.599", "W -0.007 0.006 19.001", "W 1.462 2.525 19.022", "W 2.906 -0.004 19.018", "W 4.370 2.512 19.001", "C -1.462 -0.842 17.599", "C 0.005 1.684 17.597", "C 1.455 -0.841 20.423", "C 2.901 1.670 20.465", "W -0.047 0.063 21.778", "W 1.576 2.591 21.910", "W 2.807 -0.061 21.866", "W 4.399 2.449 21.778", "C -1.471 -0.845 20.465", "C 0.030 1.698 20.393", "C 1.321 -0.919 23.173", "C 3.040 3.436 23.192"]}}, "run_times": ["r²SCAN relaxation of the crystal, in VASP (2 atoms): 256 s on 16 vCPUs (AMD EPYC).", "a search of cuts and their faces on the learned potential PET-MAD (12 atoms): 136 s on 16 vCPUs (AMD EPYC).", "r²SCAN relaxation of a slab, in VASP (12 atoms): 461 s on 16 vCPUs (AMD EPYC).", "r²SCAN trial of moments, in VASP, 2 runs (12 atoms): 424 to 774 s each on 16 vCPUs (AMD EPYC).", "r²SCAN relaxation of a slab, from a shake, in VASP (12 atoms): 749 s on 16 vCPUs (AMD EPYC).", "r²SCAN single point of the closed cell, in VASP (12 atoms): 121 s on 16 vCPUs (AMD EPYC).", "r²SCAN single point of a slab, in VASP, 3 runs (12 atoms): 958 to 6,433 s each on 16 vCPUs (AMD EPYC).", "r²SCAN single point of a partly opened cut, in VASP, 11 runs (12 atoms): 136 to 363 s each on 16 vCPUs (AMD EPYC, Intel Xeon).", "PBEsol relaxation of the crystal, in VASP (2 atoms): 64 s on 16 vCPUs (AMD EPYC).", "PBEsol single point of the closed cell, in VASP (12 atoms): 62 s on 16 vCPUs (AMD EPYC).", "PBEsol single point of a slab, in VASP, 2 runs (12 atoms): 164 to 291 s each on 16 vCPUs (AMD EPYC).", "PBEsol single point of a partly opened cut, in VASP (12 atoms): 112 s on 16 vCPUs (AMD EPYC).", "RPBE relaxation of the crystal, in VASP (2 atoms): 47 s on 16 vCPUs (AMD EPYC).", "RPBE single point of the closed cell, in VASP (12 atoms): 63 s on 16 vCPUs (AMD EPYC).", "RPBE single point of a slab, in VASP, 2 runs (12 atoms): 135 to 199 s each on 16 vCPUs (AMD EPYC).", "RPBE single point of a partly opened cut, in VASP (12 atoms): 142 s on 16 vCPUs (AMD EPYC).", "r²SCAN+rVV10 single point of the closed cell, in VASP (12 atoms): 148 s on 16 vCPUs (Intel Xeon).", "r²SCAN+rVV10 single point of a slab, in VASP, 2 runs (12 atoms): 363 to 523 s each on 16 vCPUs (Intel Xeon).", "r²SCAN+rVV10 single point of a partly opened cut, in VASP (12 atoms): 183 s on 16 vCPUs (AMD EPYC).", "a search of faces in a wider cell on the learned potential PET-MAD, 4 runs (24 to 48 atoms): 157 to 1,663 s each on 16 vCPUs (AMD EPYC, Intel Xeon).", "r²SCAN relaxation of a slab, in VASP, 3 runs (48 atoms): 572 to 4,701 s each on 32 vCPUs (AMD EPYC).", "r²SCAN trial of moments, in VASP, 2 runs (48 atoms): 3,589 to 4,468 s each on 32 vCPUs (AMD EPYC).", "r²SCAN single point of a slab, in VASP, 2 runs (48 atoms): 1,609 to 8,531 s each on 32 vCPUs (AMD EPYC).", "PBEsol single point of a slab, in VASP, 2 runs (48 atoms): 1,139 to 2,442 s each on 32 vCPUs (AMD EPYC).", "RPBE single point of a slab, in VASP, 2 runs (48 atoms): 1,980 to 2,064 s each on 32 vCPUs (AMD EPYC, Intel Xeon).", "r²SCAN+rVV10 single point of a slab, in VASP, 2 runs (48 atoms): 2,024 to 6,817 s each on 32 vCPUs (AMD EPYC).", "r²SCAN phonons and stiffness of the unstrained crystal, in VASP (32 atoms): 1,684 s on 32 vCPUs (Intel Xeon)."]}